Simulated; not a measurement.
{"material": "amorphous Ge₁₅As₁₁Se₅₅S₁₉", "nominal_atomic_percent": {"As": 11.0, "Ge": 15.0, "S": 19.0, "Se": 55.0}, "how_its_cells_were_made": "A learned potential (a NEP) cooled 6 melts of about 100 atoms (starting temperature 1200 K) at 0.7 K/ps, under 0.3 GPa, and another, PET-MAD, annealed them. VASP, in r²SCAN+rVV10 without spin, then relaxed each glass's atoms and volume at 0 K. The melts were cooled under a load, which was chosen to bring six trial glasses near their measured densities. So fast a quench leaves more disorder than a real glass has, and the composition may really crystallise or unmix.", "cell": "Number 4 of 6. One cell's values scatter about the glass's.", "atoms_in_the_cell": {"As": 12, "Ge": 15, "S": 19, "Se": 56}, "structure": {"method": "A learned potential's quench, last relaxed in r²SCAN+rVV10 by our DFT code.", "cubic_cell_side_angstrom": 14.718, "positions_angstrom": {"As": [[11.96, 10.75, 12.55], [0.47, 13.88, 5.45], [11.22, 9.08, 7.92], [2.18, 7.63, 11.06], [2.76, 2.36, 5.49], [8.53, 5.07, 4.43], [3.43, 12.54, 3.19], [0.33, 10.44, 13.93], [13.8, 0.4, 13.6], [12.24, 8.19, 1.84], [10.97, 5.51, 8.85], [1.19, 7.41, 1.78]], "Ge": [[4.59, 11.19, 6.43], [2.2, 8.67, 5.62], [2.8, 12.41, 11.75], [1.25, 5.8, 5.61], [4.43, 2.2, 8.48], [12.42, 8.02, 10.63], [2.17, 4.67, 12.23], [1.99, 4.82, 8.8], [12.06, 12.27, 5.42], [12.43, 2.99, 14.71], [13.74, 5.04, 2.54], [8.03, 3.17, 13.87], [6.34, 2.35, 5.44], [1.91, 13.73, 0.29], [4.69, 9.52, 3.41]], "S": [[13.19, 11.75, 14.2], [5.69, 9.53, 5.39], [0.16, 7.75, 5.67], [4.59, 1.55, 4.3], [8.37, 7.33, 4.81], [2.45, 9.63, 3.62], [14.2, 2.65, 13.37], [14.42, 6.02, 0.66], [6.42, 4.67, 13.39], [8.53, 12.27, 11.28], [1.44, 3.45, 10.47], [1.61, 7.0, 8.98], [9.23, 12.46, 7.35], [0.04, 0.03, 0.93], [1.87, 11.51, 0.48], [12.84, 8.65, 12.74], [12.89, 3.02, 2.18], [5.1, 11.34, 2.21], [0.58, 4.3, 7.14]], "Se": [[8.58, 7.25, 6.99], [12.88, 12.65, 7.64], [8.02, 10.66, 7.72], [11.85, 3.48, 7.92], [9.97, 10.03, 13.71], [2.61, 1.05, 7.49], [4.83, 8.28, 0.33], [2.37, 14.5, 12.83], [3.26, 13.14, 9.53], [1.11, 4.58, 3.59], [14.36, 9.3, 2.06], [0.93, 1.26, 4.35], [6.49, 1.4, 7.61], [12.2, 6.49, 3.58], [11.17, 4.9, 14.04], [8.62, 3.07, 1.43], [3.45, 6.67, 5.75], [9.65, 2.54, 8.01], [4.51, 1.63, 10.77], [9.61, 0.97, 6.32], [7.97, 0.99, 11.1], [4.82, 9.41, 12.13], [12.86, 5.71, 10.34], [11.04, 9.78, 3.21], [12.46, 9.93, 5.11], [6.31, 4.7, 5.3], [0.53, 6.41, 12.43], [8.64, 11.96, 13.48], [7.35, 0.94, 13.38], [3.96, 6.06, 11.61], [0.96, 10.99, 11.56], [8.39, 1.7, 4.4], [6.28, 7.66, 7.84], [5.27, 14.2, 10.22], [4.54, 13.26, 5.26], [11.52, 0.84, 14.41], [8.12, 5.33, 2.03], [2.59, 7.59, 14.48], [9.83, 3.89, 12.43], [6.73, 7.12, 10.06], [13.33, 13.52, 3.88], [2.51, 10.31, 7.28], [5.36, 7.47, 2.48], [9.69, 14.11, 10.94], [13.83, 0.04, 7.23], [13.38, 9.48, 9.03], [2.98, 3.18, 13.93], [11.66, 6.88, 6.97], [7.07, 9.05, 11.32], [3.72, 14.42, 1.68], [4.77, 4.4, 0.12], [5.93, 11.53, 8.38], [10.18, 8.44, 10.07], [9.68, 12.63, 5.16], [4.26, 4.52, 8.11], [4.78, 11.63, 12.83]]}}, "density": {"method": "The volume that VASP's r²SCAN+rVV10 gave after the learned potential's quench.", "known_error": "It was about 4% under the measured density in 32 chalcogenide glasses and films.", "g_per_cm3": 3.66}, "thermal_conductivity": {"method": "Calculated by the harmonic theory of Allen and Feldman, in r²SCAN+rVV10 without spin, by our plane-wave PAW DFT code. That relaxed the cell's atoms again at its volume, to 0.003 eV/Å, and found its force constants by perturbation theory, at 300 eV and Γ. They were interpolated to 4×4×4 wavevectors, with the long-ranged forces of the Born charges. A mode's diffusivity sums its couplings to the others by the heat flux, and we gave that sum's delta function a Gaussian's standard deviation of 0.42 meV, which is four spacings of the lower half of the modes. The modes have Bose–Einstein statistics, and the structure is frozen at every temperature. Anharmonicity, the long free paths of sound waves, any electrons' heat and a film's interfaces are left out.", "known_error": "It usually reads low, and it failed its check on changes. For about 35 chalcogenide glasses and films at room temperature, it gave a median of about 0.75 of the measured value, and 0.6 to 1.15 for eight in ten. Most bulk selenides read about 0.7, as did Ge₂Sb₂Te₅, the best-measured film, while one laboratory's films and two Te-rich glasses mostly read high. It followed the changes among bulk Ge–Ga–Se glasses, but among like tellurides it did worse than assuming none. Other temperatures are unchecked, and many such glasses soften or crystallise below 600 K.", "at_300_k_w_per_m_k": 0.131, "along_x_y_and_z_at_300_k_w_per_m_k": [0.126, 0.134, 0.133], "by_temperature_w_per_m_k": {"100 K": 0.118, "150 K": 0.125, "200 K": 0.128, "250 K": 0.13, "300 K": 0.131, "400 K": 0.132, "500 K": 0.132, "600 K": 0.133}}, "dielectric_response": {"method": "Perturbation theory in r²SCAN+rVV10 by our DFT code, on one shifted k-point, with the ions' part from the harmonic modes at Γ. One soft mode can dominate that part in a cell.", "known_error": "These weren't checked against measurements, and defect levels in a quenched cell's gap can inflate them. In 99 chalcogenide cells the electronic constant was a median 6% above that of a method in VASP, and the static one 9%.", "electronic_dielectric_constant": 5.89, "static_dielectric_constant": 7.59, "mean_born_charges_e": {"As": 1.82, "Ge": 2.44, "S": -1.26, "Se": -0.62}}, "run_times": ["r²SCAN+rVV10 relaxation, perturbation theory with a field and Allen–Feldman sums in our DFT code (102 atoms): 1,115 s on 16 vCPUs (AMD EPYC)."]}